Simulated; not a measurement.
{"series": "Hf adatoms on faces of Pt", "what_changes": "the face", "about": "These values are gathered from the members' own records, and the series may have further members that aren't given here. A pair of members is compared in the methods that have both. The methods disagree on it if two put it in opposite orders, each by more than any stated margin, and it's otherwise too close to tell if one is within that margin. Signs are counted likewise. A percentage is null where the mean size is within the margin. Agreement between methods doesn't show that they're right.", "quantities": [{"quantity": "barrier for hopping, in the easiest direction, in eV", "methods_and_checks": ["Plane-wave PAW in the DFT code. Sites and paths were searched on a learned potential that was corrected to each member's first method, and were converged in every semilocal one, while any hybrid's values are single points. A barrier for hopping is the highest saddle on the lowest route that was found from the adatom's lowest site to a copy of it, less that site's energy. On flat faces, mostly of metals, r²SCAN+rVV10's barriers have a median error of 26% against 87 measurements, which misses our mark of 20%."], "members": [{"member": "Pt(100)", "r²SCAN+rVV10": 1.685, "PBEsol": 1.612, "RPBE": 1.536}, {"member": "Pt(111)", "note": "Its own record lists a doubt.", "r²SCAN+rVV10": 0.19, "PBEsol": 0.218, "RPBE": 0.177}], "agreement": {"margin": 0.02, "all methods": {"on_each_member's_sign": {"agree": 2, "disagree": 0}, "on_each_pair's_order": {"agree": 1, "disagree": 0}}, "PBEsol against r²SCAN+rVV10": {"on_each_member's_sign": {"agree": 2, "disagree": 0}, "on_each_pair's_order": {"agree": 1, "disagree": 0}, "mean_difference": -0.0225, "mean_absolute_difference_as_percent_of_the_mean_size": 5.4, "mean_absolute_difference_in_changes_between_members_as_percent_of_their_mean_size": 6.8}, "RPBE against r²SCAN+rVV10": {"on_each_member's_sign": {"agree": 2, "disagree": 0}, "on_each_pair's_order": {"agree": 1, "disagree": 0}, "mean_difference": -0.081, "mean_absolute_difference_as_percent_of_the_mean_size": 8.6, "mean_absolute_difference_in_changes_between_members_as_percent_of_their_mean_size": 9.1}}}, {"quantity": "adsorption energy, in eV", "methods_and_checks": ["Plane-wave PAW in the DFT code. Sites and paths were searched on a learned potential that was corrected to each member's first method, and were converged in every semilocal one, while any hybrid's values are single points. An adsorption energy is from the clean slab and the free atom, and is negative where the atom binds. Against 26 measured adsorption energies of metal atoms, nearly all on metals, r²SCAN+rVV10's median error is 26% (0.53 eV; always guessing the measured median gives 15%), and it binds too strongly in 21. That misses our mark of 10%."], "members": [{"member": "Pt(100)", "r²SCAN+rVV10": -9.793, "PBEsol": -9.908, "RPBE": -8.557}, {"member": "Pt(111)", "note": "Its own record lists a doubt.", "r²SCAN+rVV10": -8.505, "PBEsol": -8.652, "RPBE": -7.468}], "agreement": {"margin": 0.02, "all methods": {"on_each_member's_sign": {"agree": 2, "disagree": 0}, "on_each_pair's_order": {"agree": 1, "disagree": 0}}, "PBEsol against r²SCAN+rVV10": {"on_each_member's_sign": {"agree": 2, "disagree": 0}, "on_each_pair's_order": {"agree": 1, "disagree": 0}, "mean_difference": -0.131, "mean_absolute_difference_as_percent_of_the_mean_size": 1.4, "mean_absolute_difference_in_changes_between_members_as_percent_of_their_mean_size": 2.5}, "RPBE against r²SCAN+rVV10": {"on_each_member's_sign": {"agree": 2, "disagree": 0}, "on_each_pair's_order": {"agree": 1, "disagree": 0}, "mean_difference": 1.14, "mean_absolute_difference_as_percent_of_the_mean_size": 12.4, "mean_absolute_difference_in_changes_between_members_as_percent_of_their_mean_size": 15.5}}}]}